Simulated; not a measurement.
{"step": "Ru(acac)3* → Ru(CH3C(O)CHC(CH2)O)(acac)2* + H*", "covered_by": "Si*, 10 in the cell, or 5.9 a nm²", "abbreviations": {"acac": "acetylacetonate, C5H7O2"}, "face": "Ru(10-15)", "about": "Part of a network of reactions for the thermal atomic layer deposition of Ru on itself. The slab was cut from the crystal at rev-vdW-DF2's lattice (a = 2.711, c = 4.276 Å), and is 7.2 Å thick, with its lowest 50% of atoms held. It has narrow (0001) terraces, between steps of both close-packed sorts. In rev-vdW-DF2's tests of this slab with Cl, CO and an adatom, a finer k-mesh than the energies' moved an energy of adsorption by up to 0.01 eV (0.6%), a wider cell (where the site was the same) by 0.01 eV (0.6%), and more held layers by 0.13 eV (7.0%), where the percentages are of those energies' mean size.", "method": "Plane-wave PAW DFT in our DFT code. rev-vdW-DF2 made the structures and vibrations, from starts that learned potentials proposed, and r²SCAN+rVV10, optB88-vdW and RPBE are single points on those structures. optB88-vdW is close kin to rev-vdW-DF2, so their agreement shows little. RPBE has no dispersion, so it binds large fragments too weakly, to the slab and to each other. A star marks what is adsorbed. Energies are electronic, with no zero-point energy unless they say so. PET-MAD ran with D3 dispersion. The slab is Ru100, with its lowest 50 atoms held, in a cell of 1.69 nm² by 27.5 Å, with a dipole correction. Its k-mesh is 2×2 shifted for structures and 2×2 shifted for energies, which are extrapolated from a Gaussian smearing of 0.2 eV. Each energy had a search for lower electronic states. rev-vdW-DF2's also tested for a magnet, and the other methods have spin only where it found one. In a bond or a structure the slab's atoms are marked (s) and the layer's (l), and z is from the slab's highest atom under the layer alone. Atoms count as bonded within 1.22 times the sum of their covalent radii plus 0.1 Å, and hollows of different stacking aren't told apart. Wavenumbers are with the slab held still, so by the reduced mass the stretch of a bond to one of its atoms is too low, by up to about half where that atom is much the lighter. The layer is held still too, so the stretch of a heavy atom's bond to one of its light atoms can be several times too low. The layer serves as the surface. Its atoms stay near their places in the lowest arrangement found in which all touch the slab, and none of the slab's moves by over about 1.8 Å. Each energy is taken against that layer alone. Whatever the equation names is added to the whole layer. Whether such a layer would form, or last at a process's temperature, isn't tested here. Each reactant and product is at its lowest found, in a cell of its own with the whole layer. But Ru(acac)3* was sought by landing the free molecule, so a lower form may lie behind a barrier. A path may pass through such a form, and the values still count from the given one.", "the_layer_alone_in_rev-vdW-DF2": {"copies_by_their_bonds": {"Si to 5 Ru": 10}, "contacts_of_bonding_length_between_copies": {"Si–Si": 10}}, "search": "The learned potential PET-MAD began 18 scans and 40 guesses with the bonds half made, and refined the lowest. DFT tried 3 of its lowest paths, and a lower one may exist. Moves between sites are taken to be faster than the step.", "known_errors": ["Against 15 barriers of small molecules on Ru, Rh, Ir and NiAl, derived from measurements (three are those of functionals that match molecular beams, one of them RPBE), the mean absolute error was 0.41 eV (46% of the mean size) in rev-vdW-DF2, 0.50 (55%) in r²SCAN+rVV10, 0.35 (39%) in optB88-vdW and 0.16 (18%) in RPBE. On average rev-vdW-DF2 put the 7 from the gas 0.56 eV (77%) too low, the 5 splittings on the surface 0.29 eV (31%) too low and the 3 recombinations 0.28 eV (22%) too high. In rev-vdW-DF2, 29 differences between them of over 0.2 eV (0.87 on average) were 58% off, and 86% had the right sign. So rev-vdW-DF2 missed our pass mark (0.2 eV and 25%, with differences under 50% off and 85% right in sign). RPBE met it. Trends between faces are barely tested. No measured case had a halogen, a precursor or a large ligand, or was on Mo or a silicide.", "In all 26 whole reactions that were checked against tabulated enthalpies (of metal halides, carbonyls and RuO₄), all four methods put the way from the gaseous precursor to the film too far uphill, by a mean 1.6 to 1.9 eV a molecule (47% to 57% of the mean size). Their spread doesn't show this error, and how it's shared among the steps is unknown.", "That check is of clean faces. Among spectators only two values were checked, water's binding among O on Ru and CO's barrier to burning among O on Rh (with 0.44 of a layer, against the measured 0.5), and the mean absolute error was 0.18 eV (20% of the mean size) in rev-vdW-DF2, 0.33 (37%) in r²SCAN+rVV10, 0.18 (21%) in optB88-vdW and 0.27 (30%) in RPBE. These are too few for a pass.", "A lower arrangement may exist. A fragment that is no step's reactant has seldom had such a start.", "Of 161 random states and tops on covered faces, a search twice as long from another seed found one lower by over 0.1 eV for 29 (18%), by 1.12 eV at most, and only a higher one for 25. It found one for 1 of the 2 that had none.", "In 14 random cases with no spin in the narrower cells, VASP's r²SCAN+rVV10 gave the saddles' heights over their two ends within 0.008 eV of this program's on average (1.0% of their mean size), and 0.04 eV at worst."], "outcome": "The top is a saddle that was converged on DFT's forces, with a negative curvature along its mode. DFT relaxations from its two sides gave the structures before and after it. Those could stop at 0.05 eV/Å, so either may be a shelf and no true minimum.", "top_above_the_reactants_eV": {"covered": {"rev-vdW-DF2": 0.35, "r²SCAN+rVV10": 0.3, "optB88-vdW": 0.38, "RPBE": 0.2, "range": "0.18 eV, 59% of their mean size (0.08 eV without RPBE)"}, "clean": {"rev-vdW-DF2": 0.45, "r²SCAN+rVV10": 0.45, "optB88-vdW": 0.56, "RPBE": 0.73}}, "top_above_the_free_molecule_eV": {"covered": {"rev-vdW-DF2": -1.53, "r²SCAN+rVV10": -1.95, "optB88-vdW": -1.62, "RPBE": 1.85, "range": "3.80 eV, 219% of their mean size (0.42 eV without RPBE)", "signs": "differ, but only by RPBE's"}, "clean": {"rev-vdW-DF2": -5.15, "r²SCAN+rVV10": -5.98, "optB88-vdW": -5.07, "RPBE": -0.71}}, "rise_of_the_top_from_the_clean_face_eV": {"rev-vdW-DF2": 3.62, "r²SCAN+rVV10": 4.03, "optB88-vdW": 3.45, "RPBE": 2.57, "range": "1.46 eV, 43% of their mean size (0.58 eV without RPBE)", "signs": "agree"}, "rates": {"about": "By transition-state theory, at kT/h over the highest in free energy of the top and the two sides, with no tunnelling, diffusion or count of equivalent paths. Where two fragments meet, a constant is per site, and is to be multiplied by both coverages. The adsorbate's atoms vibrate harmonically on a rigid slab, with imaginary modes and those under 50 cm⁻¹ raised to that, which understates the entropy of what is loosely bound. They leave out the layer's own vibrations and the entropy of its arrangements. The products apart have no energy here, so no rise to them is counted.", "°C": [200, 300, 400], "forward": {"rev-vdW-DF2_zero_point_change_to_the_top_eV": -0.15, "rev-vdW-DF2_prefactor_over_the_top_at_300_°C_per_s": "2.4e+13", "log10_rate_constant_per_s": {"rev-vdW-DF2": [11.2, 11.6, 11.9], "r²SCAN+rVV10": [11.8, 12.1, 12.4], "optB88-vdW": [10.9, 11.4, 11.8], "RPBE": [12.8, 13.0, 13.1], "range": [1.9, 1.6, 1.3], "range_without_RPBE": [0.9, 0.7, 0.6]}}, "from_the_gas": {"about": "Of an ideal gas that is trapped at every collision, and then either leaves or takes this step, on 15 sites a nm².", "collisions_per_site_and_s_at_10_Pa": [4000.0, 3700.0, 3400.0], "log10_chance_per_collision": {"rev-vdW-DF2": [0.0, 0.0, 0.0], "r²SCAN+rVV10": [0.0, 0.0, 0.0], "optB88-vdW": [0.0, 0.0, 0.0], "RPBE": [-27.3, -24.0, -21.7], "range": [27.3, 24.0, 21.7], "range_without_RPBE": [0.0, 0.0, 0.0]}}}, "in_rev-vdW-DF2": {"apart": {"Ru(acac)3*": "O to 1 Si (×2); C to 1 Ru (×2); O to 1 Ru"}, "along_the_path": {"before": {"eV_against_the_top_on_the_structures_mesh": -0.24, "parting_C30–H32_Å": 1.13, "bonded": "H to 1 Ru; O to 1 Ru; O to 1 Si"}, "top": {"eV_against_the_top_on_the_structures_mesh": 0.0, "parting_C30–H32_Å": 1.39, "bonded": "O to 1 Ru (×2); O to 1 Si; C to 1 Ru; H to 1 Ru"}, "after": {"eV_against_the_top_on_the_structures_mesh": -0.67, "parting_C30–H32_Å": 2.32, "bonded": "O to 1 Ru (×2); O to 1 Si; C to 1 Ru; H to 3 Ru"}}, "at_the_top": {"bonds_to_the_slab_Å": {"O7–Ru(s)": [2.21], "O29–Si(l)": [1.84], "C30–Ru(s)": [2.38], "H32–Ru(s)": [1.72], "O35–Ru(s)": [2.23]}, "own_bonds_Å": {"C2–C6": 1.49, "Ru1–O7": 2.07, "C6–O7": 1.32, "C6–C8": 1.39, "C8–C10": 1.42, "C10–C11": 1.5, "Ru1–O15": 2.0, "C10–O15": 1.28, "C16–C20": 1.5, "Ru1–O21": 2.0, "C20–O21": 1.27, "C20–C22": 1.43, "C22–C24": 1.37, "C24–C25": 1.48, "Ru1–O29": 2.13, "C24–O29": 1.36, "C30–H32": 1.39, "C30–C34": 1.48, "Ru1–O35": 2.05, "C34–O35": 1.32, "C34–C36": 1.41, "C36–C38": 1.4, "C38–C39": 1.51, "Ru1–O43": 1.99, "C38–O43": 1.29}, "bader_charge_e": -0.81, "bader_charges_e": {"Ru1": 1.43, "C2": -0.03, "C6": 0.66, "O7": -1.11, "C8": -0.04, "C10": 0.75, "C11": 0.02, "O15": -1.05, "C16": 0.02, "C20": 0.78, "O21": -1.06, "C22": -0.02, "C24": 0.55, "C25": 0.01, "O29": -1.29, "C30": -0.14, "C34": 0.64, "O35": -1.09, "C36": -0.05, "C38": 0.73, "C39": 0.02, "O43": -1.07}, "work_function_eV": {"the_layer_alone": 4.97, "with_it": 3.87}, "wavenumbers_cm-1": "764i 28 32 41 50 54 67 71 86 87 92 101 105 125 130 151 159 167 175 189 190 194 208 213 226 239 253 257 262 290 304 306 321 332 344 349 425 432 440 454 458 459 467 502 505 572 586 601 606 614 619 669 669 677 717 745 772 788 842 891 907 911 924 930 943 957 981 994 995 1002 1006 1008 1010 1012 1013 1105 1133 1158 1168 1173 1238 1244 1249 1270 1292 1322 1346 1346 1348 1350 1361 1378 1389 1392 1403 1404 1410 1410 1413 1424 1425 1425 1472 1476 1479 1502 1532 1563 1711 2510 2633 2931 2935 2945 2945 2950 2976 3001 3003 3004 3019 3024 3045 3046 3047 3050 3087 3087 3094", "structure_Å": "Ru1 0.00 0.00 3.40; C2 3.21 -2.44 2.52; H3 4.14 -2.62 3.08; H4 2.48 -3.23 2.76; H5 3.52 -2.51 1.44; C6 2.60 -1.11 2.80; O7 1.46 -0.84 2.20; C8 3.21 -0.24 3.70; H9 4.23 -0.47 3.98; C10 2.61 0.88 4.33; C11 3.47 1.91 5.00; H12 4.44 1.50 5.30; H13 2.95 2.32 5.88; H14 3.65 2.73 4.29; O15 1.35 1.06 4.42; C16 0.13 -3.77 5.45; H17 0.90 -3.41 6.15; H18 0.61 -4.49 4.77; H19 -0.66 -4.30 5.99; C20 -0.41 -2.61 4.65; O21 0.34 -1.59 4.57; C22 -1.71 -2.71 4.09; H23 -2.34 -3.50 4.50; C24 -2.31 -1.92 3.14; C25 -3.76 -2.04 2.83; H26 -4.22 -1.06 2.72; H27 -3.88 -2.57 1.84; H28 -4.28 -2.64 3.59; O29 -1.63 -0.98 2.44; C30 -0.42 4.06 2.14; H31 0.66 4.11 1.94; H32 -0.82 4.88 1.08; H33 -0.72 4.87 2.82; C34 -0.78 2.75 2.70; O35 -0.13 1.69 2.24; C36 -1.72 2.71 3.74; H37 -2.25 3.65 3.92; C38 -2.04 1.66 4.62; C39 -3.18 1.81 5.59; H40 -2.86 1.47 6.59; H41 -4.02 1.17 5.28; H42 -3.54 2.85 5.66; O43 -1.41 0.54 4.69; Ru(s) 0.98 -1.11 0.06; Si(l) -1.53 -0.88 0.60; Ru(s) -1.57 3.71 0.08; Ru(s) -0.33 1.30 0.05"}}, "notes": ["Ru(acac)3* is bound differently on the clean face (Ru to 2 Ru; O to 1 Ru (×4); C to 1 Ru (×3); C to 2 Ru), so the two faces' values are of unlike states.", "Ru(acac)3* is taken as it lands from the gas, with no full bond from its Ru to the slab. A form with one may be much lower, and may be the one in which it lands on another face.", "The two faces' tops are bound in unlike ways, so their difference includes a change of path.", "In RPBE the reactant lies above the free molecule at this structure, so barriers and rates from that state mean little there."], "run_times": ["a search for a fragment's layers with the learned potential PET-MAD (140 atoms): 3,524 s on 16 vCPUs (Intel Xeon).", "anneals by molecular dynamics, and relaxations with a learned potential, and not DFT (110 atoms): 104 s on one shared H100.", "relaxations with a learned potential, and not DFT (110 atoms): 2 s on one shared H100.", "rev-vdW-DF2 relaxation of a slab in our DFT code, 2 runs (110 atoms): 176 to 460 s each on 16 vCPUs (Intel Xeon).", "rev-vdW-DF2 single point on a slab in our DFT code, with a search for lower electronic states, 4 runs (110 to 153 atoms): 123 to 1,407 s each on 16 vCPUs (Intel Xeon).", "a search for a fragment's poses with the learned potential PET-MAD (153 atoms): 5,395 s on 16 vCPUs (Intel Xeon).", "a search for a step's saddles with the learned potential PET-MAD (153 atoms): 2,537 s on 16 vCPUs (AMD EPYC).", "rev-vdW-DF2 search for a saddle and its ends in our DFT code, with the learned potential PET-MAD choosing the steps (153 atoms): 4,029 s on 16 vCPUs (AMD EPYC).", "r²SCAN+rVV10 single point on a slab in our DFT code, with a search for lower electronic states, 2 runs (110 to 153 atoms): 352 to 1,038 s each on 16 vCPUs (AMD EPYC, Intel Xeon).", "optB88-vdW single point on a slab in our DFT code, with a search for lower electronic states, 2 runs (110 to 153 atoms): 72 to 330 s each on 16 vCPUs (AMD EPYC, Intel Xeon).", "RPBE single point on a slab in our DFT code, with a search for lower electronic states, 2 runs (110 to 153 atoms): 66 to 260 s each on 16 vCPUs (AMD EPYC, Intel Xeon).", "rev-vdW-DF2 force constants of an adsorbate by finite differences in our DFT code, 8 runs (153 atoms): 1,206 to 2,257 s each on 16 vCPUs (AMD EPYC, Intel Xeon)."]}